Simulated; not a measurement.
{"formula": "NH4Ti(C2O4)2·2H2O", "space_group": "P6_422", "property": "Bader charges", "method": {"name": "r²SCAN+U+rVV10 (U = 1.4 eV on Ti), with Bader's analysis of the density", "program": "our DFT code", "known_error": "In our tests on over 100 crystals, our DFT code's and VASP's mean charges of an element differed by 0.01 e in the median, and by about 0.3 e at most, in perchlorates, where our DFT code's match a calculation with all the electrons."}, "notes": ["Sites are numbered by element in the order of the structure's list, and are given only where an element's atoms differ by 0.05 e or more.", "A Bader charge is not an oxidation state: in a salt it's usually smaller, and in an alloy it also counts how the atoms share the space.", "Our own script averages the atoms' charges, and gives any maximum of the density on a bond between two like atoms of a non-metal or metalloid to those atoms.", "The remaining notes are on the crystal's structure and ground state.", "r²SCAN+U+rVV10 can choose the wrong magnetic order, or give one to a crystal that really has none.", "A U can give moments to a compound with one d electron that really has none, as it does the metal SrVO₃, and VO₂, whose ions really pair."], "values": {"mean_charges_e": {"N": -1.2, "H": 0.57, "Ti": 2.14, "C": 1.74, "O": -1.25}, "charges_of_unlike_sites_e": {"H1": 0.51, "H2": 0.63}, "mean_basin_volumes_Å3": {"N": 15.5, "H": 2.2, "Ti": 8.5, "C": 5.1, "O": 16.0}}, "structure": {"cell": {"a": 8.891, "c": 10.885}, "sites": [["N", "3a", 0, 0, 0], ["H", "12k", 0.0261, 0.105, 0.721], ["H", "12k", 0.101, 0.3639, 0.8203], ["Ti", "3c", 0.5, 0, 0], ["C", "6j", 0.211, 0.422, 0.5], ["C", "6j", 0.3091, 0.6182, 0.5], ["O", "6h", 0.2494, 0, 0.5], ["O", "12k", 0.0753, 0.3487, 0.4369], ["O", "12k", 0.2386, 0.5498, 0.2244]], "relaxed_in": "r²SCAN+U+rVV10 (U = 1.4 eV on Ti)", "starting_structure": "a measured one from the Crystallography Open Database"}, "ground_state": {"method": "r²SCAN+U+rVV10", "program": "our DFT code", "energy_above_hull_meV_per_atom": 64, "magnetic_order": "antiferromagnetic"}, "notes_on_the_results": {"notes": ["The basins leave out 11% of the cell, where the density is under 0.001 electrons per bohr³."]}, "run_times": {"this_property": ["Our DFT code, r²SCAN+U+rVV10 single point with Bader charges (144 atoms, 50 k-points, spin-polarised): 6.7 min on 16 vCPUs (AMD EPYC)."]}}